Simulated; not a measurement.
{"formula": "Li4Y3BiS8", "space_group": "R-3m", "property": "refractive index and optical absorption", "method": {"name": "r²SCAN with spin–orbit coupling, by independent particles, with the shift that would give HSE06's gap without the coupling, and without excitons, local fields or phonons", "program": "dft", "known_error": "In our tests it missed 15 measured gaps of compounds of Tl, Pb or Bi by 0.4 eV on average, mostly too low, and eight refractive indices were 4% too high."}, "notes": ["Each transition is smeared by 0.1 eV, which limits how well an onset is placed.", "The remaining notes are on the crystal's structure and ground state.", "Without spin–orbit coupling, the gap in r²SCAN of a compound of Pb, Bi or Po can be far wider than the real one, as it is in PbTe and Bi₂Te₃.", "With spin–orbit coupling a gap in r²SCAN is usually too narrow, so it needn't be nearer the real one than the gap without."], "structure": {"cell": {"a": 7.86, "c": 18.608}, "sites": [["Li", "3a", 0, 0, 0], ["Li", "9e", 0.5, 0, 0], ["Y", "9d", 0.5, 0, 0.5], ["Bi", "3b", 0, 0, 0.5], ["S", "6c", 0, 0, 0.2494], ["S", "18h", 0.1637, 0.8363, 0.0823]], "relaxed_in": "r²SCAN", "starting_structure": "a calculated one from the Alexandria database"}, "values": {"refractive_index_at_long_wavelengths": 2.49, "electronic_permittivity": 6.2, "refractive_index_at_589_nm": 2.67, "refractive_index_at_589_nm_by_polarisation": {"across c": 2.72, "along c": 2.57}, "birefringence_at_long_wavelengths": 0.116, "birefringence_at_589_nm": 0.151, "abbe_number": 9.9, "onset_of_direct_absorption_at_1_per_μm_eV": 3.1, "onset_above_band_gap_eV": 0.51, "onset_of_direct_absorption_at_10_per_μm_eV": 3.25, "direct_absorption_at_589_nm_per_μm": 0, "efficiency_of_an_ideal_solar_cell_0.5_μm_thick_by_direct_absorption_percent": 2.9}, "ground_state": {"method": "r²SCAN", "program": "dft", "energy_above_hull_meV_per_atom": 3, "magnetic_order": "none"}, "notes_on_the_results": {"notes": ["Every transition is moved up by 0.55 eV, which without the coupling would make the least direct gap 3.29 eV, as in HSE06. The coupling narrows r²SCAN's least direct gap by 0.22 eV, to 2.51 eV, which the shift makes 3.07 eV. It narrows r²SCAN's band gap by 0.24 eV, and the same change turns the 2.82 eV in HSE06 into 2.58 eV. The calculated cell is nearly 4 copies of a smaller one, whose bands it folds together, so the least direct gap here may be an indirect gap of that smaller cell.", "The polarisations' onsets lie close together: their spread, from where one reaches 1 per μm to where all do, is 0.02 eV.", "Up to 10 eV, the mean ε₂, smoothed by 0.1 eV, has peaks of 4.6 at 3.4 eV, 7.8 at 4.5 eV, 9.1 at 5.3 eV and 8.9 at 6.9 eV.", "Sunlight (AM1.5G) offers 5.3 mA/cm² above the band gap of 2.58 eV, of which a film 500 nm thick on a mirror, with no reflection at its front, absorbs 1.4 by direct transitions. With only the radiative loss of a perfect absorber with that gap, a film's efficiency would be 2.9%. With so indirect a gap a real film also absorbs with a phonon's help, as silicon does, and could be far more efficient.", "Without the coupling, by the same functional and shift, absorption would reach 1 per μm at 3.55 eV, which is 0.73 eV above its band gap of 2.82 eV; the spread between polarisations would be 0.10 eV; the index at 589 nm would be 2.60; the Abbe number would be 13.4; a film's efficiency would be 0.9%.", "HSE06's own gap with the coupling is 2.47 eV, where this spectrum takes 2.58."]}, "run_times": {"this_property": ["HSE06 single point with band energies (16 atoms, 3×3×3 k-mesh, bands at 4 k-points): 26 s on 16 vCPUs (Intel Xeon).", "r²SCAN+SOC single point with band energies (16 atoms, 3×3×3 k-mesh, with a search for the band edges over many further k-points): 6 s on 16 vCPUs (AMD EPYC).", "r²SCAN+SOC single point with independent-particle optics (16 atoms, 50 k-points, 3,200-point k-mesh for the optics, 266 bands): 14 min on 16 vCPUs (Intel Xeon).", "r²SCAN single point with independent-particle optics (16 atoms, 50 k-points, 3,200-point k-mesh for the optics, 133 bands): 2.4 min on 16 vCPUs (Intel Xeon).", "r²SCAN single point with independent-particle optics (16 atoms, 4×4×4 k-mesh, 133 bands, k·p interpolation between the k-points): 70 s on 4 vCPUs (Intel Xeon).", "Together these used 4.6 vCPU-hours."]}}